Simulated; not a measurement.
{"formula": "Cs2PdAs2", "space_group": "Cmcm", "property": "dielectric response", "method": {"name": "r²SCAN perturbation theory for the field, and r²SCAN+rVV10 finite displacements for the vibrations, at 0 K", "program": "dft", "known_error": "In our tests against measurements, in r²SCAN, electronic permittivities over 5, in transition metals' compounds, were typically 16% too high (12 crystals), and static ones under 20 in those compounds were 13% off (10, mostly measured at room temperature)."}, "notes": ["In our tests on crystals that have gaps under 1.5 eV and no Pb or Bi, the electronic permittivity was up to 40% off.", "The indices and the reflectance, at normal incidence, hold well below the gap and above the vibrations, and the polarisability is by Clausius and Mossotti's relation. A single permittivity is a mean over directions, and the single index and the reflectance follow from the mean electronic permittivity. The principal indices are listed lowest first, and the birefringence is their spread.", "Tensors have x along a and y in the plane of a and b, and a Born tensor is that of the atom at its site's listed position, with a row for each direction of the field. An element's sites are numbered in the structure's order.", "The listed frequencies are harmonic, at Γ and transverse, with each degenerate set given once. Stability away from Γ wasn't calculated."], "caution": "Some of these results are doubtful; see the notes after them.", "structure": {"cell": {"a": 6.997, "b": 14.956, "c": 6.332}, "sites": [["Cs", "4c", 0, 0.2081, 0.25], ["Cs", "4c", 0, 0.5893, 0.25], ["Pd", "4a", 0, 0, 0], ["As", "8g", 0.1714, 0.8979, 0.25]], "relaxed_in": "r²SCAN+rVV10", "starting_structure": "a calculated one from the Materials Project"}, "values": {"static_permittivity": 11.3, "electronic_permittivity": 6.99, "ionic_permittivity": 4.34, "refractive_index": 2.64, "principal_refractive_indices": [2.393, 2.438, 3.051], "birefringence": 0.657, "reflectance_below_the_gap": 0.204, "electronic_polarisability_Å3_per_formula_unit": 26.4, "static_permittivity_tensor": [[11.1, 0, 0], [0, 9.34, 0], [0, 0, 13.6]], "electronic_permittivity_tensor": [[5.73, 0, 0], [0, 5.94, 0], [0, 0, 9.31]], "born_charges_e": [{"site": "Cs1", "mean": 1.37, "tensor": [[0.83, 0, 0], [0, 1.82, 0], [0, 0, 1.47]]}, {"site": "Cs2", "mean": 1.39, "tensor": [[1.93, 0, 0], [0, 0.94, 0], [0, 0, 1.31]]}, {"site": "Pd", "mean": -0.38, "tensor": [[-0.09, 0, 0], [0, -0.45, -0.67], [0, -0.02, -0.58]]}, {"site": "As", "mean": -1.2, "tensor": [[-1.34, 0.6, 0], [1.51, -1.16, 0], [0, 0, -1.1]]}], "infrared_active_frequencies_cm-1": [45, 55, 56, 67, 72, 81, 82, 84, 103, 148, 205, 235, 282], "permittivity_that_each_adds": [0.48, 0.28, 1.38, 0.01, 0.91, 0.27, 0.03, 0.75, 0.0, 0.12, 0.01, 0.01, 0.09], "other_optical_frequencies_cm-1": [42, 48, 53, 54, 61, 62, 71, 76, 139, 143, 149, 152, 166, 291], "highest_polar_longitudinal_frequency_cm-1": 288}, "ground_state": {"method": "r²SCAN+rVV10", "program": "dft", "energy_above_hull_meV_per_atom": 0, "magnetic_order": "none"}, "notes_on_the_results": {"notes": ["The least direct gap is only 1.08 eV in r²SCAN+rVV10, whose gaps are usually too narrow, so the electronic permittivity and the figures that grow with it may be too large. In our tests r²SCAN's ε∞ was 7% above measurement in GaAs, but 29% in Cu₂O, whose band edge has d states.", "Of the 4.34 that the ions add to the mean permittivity, 1.38 comes from the vibration at 56 cm⁻¹ (kinetic energy 41% Pd, 38% Cs and 22% As), 0.91 from that at 72 cm⁻¹ (51% Cs, 32% As and 17% Pd) and 0.75 from that at 84 cm⁻¹ (63% Cs, 26% As and 11% Pd). The lowest vibration that adds 0.1 or more is at 45 cm⁻¹ (90% Cs), and adds 0.48. The polar vibrations' mean frequency, weighted by what each adds and taken over inverse squares, is 63 cm⁻¹.", "The lowest optical vibration's kinetic energy is 87% Cs and 13% As, and the highest one's 100% As.", "The structure's symmetry forbids piezoelectricity.", "The remaining notes are on the crystal's structure and ground state.", "At its size, the gap in r²SCAN+rVV10 is typically 20 to 40% too narrow, by our tests, and can be under half the real one."]}, "run_times": {"this_property": ["r²SCAN+rVV10 finite-difference Γ-point phonons with their ground state (10 atoms, 90 k-points): 52 s on 16 vCPUs (AMD EPYC).", "r²SCAN DFPT permittivity and Born charges with their ground state (10 atoms, 90 k-points, further k-points of its own for the field's response): 61 s on 16 vCPUs (AMD EPYC).", "Together these used 30 vCPU-minutes."]}}